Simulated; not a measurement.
{"formula": "AlNbO4", "space_group": "C2/m", "property": "Seebeck coefficient against doping and temperature", "of": {"carriers": "electrons"}, "method": {"name": "Boltzmann equation at a constant relaxation time, on HSE06's bands with spin–orbit coupling, as our own script fitted them to its levels and r²SCAN's", "program": "The DFT code and BoltzTraP2 26.3.1", "known_error": "In our only tests with gaps over 1 eV in r²SCAN, on three oxides and TiCoSb, whose gaps reach 2.2 eV, it fell short of all 14 measured coefficients, typically by a third."}, "notes": ["BoltzTraP2 interpolated the bands from 181 k-points that symmetry leaves distinct, and misses further points near the edges by about 1 meV.", "Each mass is that of one parabolic band with as many electrons and the same conductivity or Seebeck coefficient.", "While one sign of carrier conducts, the coefficient depends on how the relaxation time changes with energy, and not on its length. The second set of values has scattering in proportion to the density of states, which in doped crystals missed measurements by more, nearly always falling short, and sometimes had the wrong sign.", "Doping only moves the Fermi level in the static crystal's bands, which is crude at 10²¹ per cm³. Phonon drag and polarons are left out, and whether the crystal can be so doped or so heated isn't calculated.", "The remaining notes are on the crystal's structure and ground state.", "A crystal with this formula and space group has been made, but this one began from another, predicted structure, and needn't have the same arrangement of atoms.", "In a wide-gap oxide of Ti, V, Nb, Ta, Mo or W, the gap in r²SCAN is typically 0 to 15% below the measured edge of absorption, by our tests."], "caution": "Some of these results are doubtful; see the notes after them.", "values": {"net_doping_per_cm3": [1e+18, 1e+19, 1e+20, 1e+21], "seebeck_coefficient_microvolt_per_K": {"300 K": [-617, -419, -225, -69], "600 K": [-699, -501, -305, -127], "900 K": [-749, -551, -354, -166]}, "seebeck_coefficient_with_scattering_by_density_of_states_microvolt_per_K": {"300 K": [-574, -377, -188, -39], "600 K": [-655, -457, -261, -80], "900 K": [-699, -501, -303, -115]}, "seebeck_coefficient_by_axis_microvolt_per_K": {"best conducting": {"300 K": [-622, -424, -231, -73], "600 K": [-709, -511, -314, -137], "900 K": [-762, -564, -367, -180]}, "second": {"300 K": [-609, -411, -217, -61], "600 K": [-685, -486, -290, -107], "900 K": [-725, -527, -329, -137]}, "third": {"300 K": [-612, -413, -216, -72], "600 K": [-689, -491, -295, -122], "900 K": [-736, -537, -340, -152]}}, "conductivity_over_relaxation_time_1e18_per_ohm_m_s": {"300 K": [0.016, 0.16, 1.6, 14], "600 K": [0.014, 0.14, 1.4, 13], "900 K": [0.013, 0.13, 1.3, 11]}, "conductivity_over_relaxation_time_by_axis_1e18_per_ohm_m_s": {"best conducting": {"300 K": [0.027, 0.27, 2.7, 25], "600 K": [0.026, 0.26, 2.6, 24], "900 K": [0.024, 0.24, 2.4, 23]}, "second": {"300 K": [0.019, 0.19, 1.8, 14], "600 K": [0.016, 0.16, 1.5, 13], "900 K": [0.013, 0.13, 1.2, 10]}, "third": {"300 K": [0.0017, 0.017, 0.17, 1.2], "600 K": [0.0014, 0.014, 0.14, 1.2], "900 K": [0.0012, 0.012, 0.12, 1.0]}}, "fermi_level_above_the_conduction_band_bottom_eV": {"300 K": [-0.12, -0.06, 0.0, 0.13], "600 K": [-0.3, -0.18, -0.06, 0.11], "900 K": [-0.5, -0.32, -0.14, 0.08]}, "conductivity_mass_in_electron_masses": {"300 K": [1.8, 1.8, 1.8, 2.1], "600 K": [2.0, 2.0, 2.0, 2.2], "900 K": [2.2, 2.2, 2.2, 2.5]}, "seebeck_mass_in_electron_masses": {"300 K": [2.6, 2.6, 2.6, 2.4], "600 K": [2.5, 2.5, 2.5, 2.4], "900 K": [2.4, 2.4, 2.4, 2.4]}, "highest_power_factor_over_relaxation_time_1e10_W_per_m_K2_s": {"300 K": 9.0, "600 K": 21, "900 K": 32}, "doping_at_that_power_factor_per_cm3": {"300 K": 2e+20, "600 K": 7e+20, "900 K": 1e+21}, "seebeck_coefficient_at_that_power_factor_microvolt_per_K": {"300 K": -156, "600 K": -153, "900 K": -166}, "gap_of_these_bands_eV": 4.67}, "structure": {"cell": {"a": 11.828, "b": 3.769, "c": 6.611, "beta": 105.91}, "sites": [["Al", "4i", 0.0994, 0, 0.1814], ["Nb", "4i", 0.1905, 0, 0.7521], ["O", "4i", 0.0624, 0, 0.8778], ["O", "4i", 0.1291, 0, 0.4748], ["O", "4i", 0.2659, 0, 0.1721], ["O", "4i", 0.3651, 0, 0.8056]], "relaxed_in": "r²SCAN", "starting_structure": "a calculated one from the Materials Project"}, "ground_state": {"method": "r²SCAN", "program": "dft", "energy_above_hull_meV_per_atom": 51, "magnetic_order": "none"}, "notes_on_the_results": {"notes": ["The bands are r²SCAN's, corrected by a fit to HSE06's own levels at 53 k-points. Near the edges the fit misses a point that is left out of it by about 2 meV, on average.", "The bands have a gap of 4.67 eV, against a gap of 3.55 eV in r²SCAN with spin–orbit coupling.", "Within 0.3 eV of their bottom, the conduction bands have minima at the zone-boundary point k = (0, 0, 0.5) (one valley) and at Γ (one valley, 0.13 eV higher). Here k is in the reciprocal axes of the conventional cell. Valleys with a barrier of under 15 meV between them count as one.", "The values without an axis are for grains of all orientations side by side. In so low a symmetry the axes are the conductivity's principal ones, which are found anew at each doping and temperature. It can conduct under 5% as well along the third as it does at best, so the coefficient there is of little use.", "The highest power factor is sought among the dopings of 10¹⁷ to 10²¹ per cm³ that give the coefficient the carriers' own sign, and leave the Fermi level within 0.5 eV of the gap. At 900 K it is still rising at one of those limits.", "The remaining notes are on the crystal's structure and ground state.", "The crystal lies 51 meV per atom above another structure of this formula, one from the Materials Project in space group C2/m too but with its atoms arranged differently."]}, "run_times": {"this_property": ["r²SCAN+SOC single point with band energies, 4 runs (12 atoms, 72 k-points): from 9 s (bands at 13 k-points) to 19 s (bands at 109 k-points) on 16 vCPUs (AMD EPYC), summing to 54 s.", "Gaussian-process model of a hybrid's correction to the bands, 3 runs: 2 s each on 4 vCPUs (AMD EPYC), summing to 6 s.", "HSE06+SOC single point with band energies, 2 runs (12 atoms, 36 k-points, light settings): 53 s (bands at 22 k-points) and 63 s (bands at 18 k-points) on 16 vCPUs (AMD EPYC).", "BoltzTraP2, band interpolation and Boltzmann transport (12 atoms, 9 bands, 181 irreducible k-points): 7 s on 4 vCPUs (AMD EPYC).", "BoltzTraP2, band interpolation and search for valleys (12 atoms, 9 bands, 181 irreducible k-points): 3 s on 4 vCPUs (AMD EPYC).", "Together these used 46 vCPU-minutes."]}}